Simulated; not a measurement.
{"formula": "Ag6InSb", "space_group": "P-6m2", "property": "orbital make-up of the electronic states", "method": {"name": "r²SCAN, with Löwdin's projections of the states", "program": "our DFT code", "known_error": "In our tests on 61 crystals, our DFT code and VASP agreed within 0.05 eV on a centre and 1 point on a share nine times in ten, but another choice of orbitals often changes a share by 10 to 60% of itself, and typically moves a centre by 0.1 eV, or by 0.3 for an early metal's d and 0.7 for a metal's p."}, "notes": ["Our DFT code projects the states on free atoms' orbitals, made orthogonal by Löwdin's method, and our own script averages over energy, so counts and shares are approximate.", "A shell's centre is the mean energy of the middle 80% of its filled states, over all its element's atoms, and its marks are the means around their 10% and 90% points. Its count includes its share of the bonds, so a formally empty shell has one too.", "Energies are from the Fermi level, and states are counted down to −12 eV, or −17 for In 5s, In 5p, Sb 5s and Sb 5p. A shell may have gaps between its marks, so its centre is a mean and needn't be a level. Weight in a distant band can pull a mark far out, and the centre too.", "Densities of states are of both spins, and are converged to about 5%, except beside narrow peaks and in dips. Those at the Fermi level are averaged over about 0.1 eV, so beside a steep edge they take in its tail.", "The rest of the states lies in shells that aren't named, such as most elements' outer s, or in no orbital, as between the atoms. Most metals' empty p shells aren't projected on, so their neighbours' counts and shares take in part of that weight.", "These states are calculated without spin–orbit coupling, which would split In 5p and Sb 5p."], "values": {"filled_shells": {"Ag 4d": {"electrons_per_atom": 9.8, "centre_eV": -5.0, "lower_mark_eV": -6.1, "upper_mark_eV": -3.8}, "In 5s": {"electrons_per_atom": 1.5, "centre_eV": -5.81, "lower_mark_eV": -7.9, "upper_mark_eV": -1.3}, "In 5p": {"electrons_per_atom": 2.6, "centre_eV": -3.02, "lower_mark_eV": -6.3, "upper_mark_eV": -0.4}, "Sb 5s": {"electrons_per_atom": 1.8, "centre_eV": -9.45, "lower_mark_eV": -10.9, "upper_mark_eV": -2.5}, "Sb 5p": {"electrons_per_atom": 3.8, "centre_eV": -3.56, "lower_mark_eV": -6.5, "upper_mark_eV": -0.7}}, "states_at_the_fermi_level_per_eV_per_atom": 0.24, "mean_states_per_eV_per_atom_in_ranges_from_the_fermi_level": {"−1.5 to 0 eV": 0.3, "−0.3 to 0 eV": 0.28, "0 to 0.3 eV": 0.24, "0 to 1.5 eV": 0.24}, "shares_at_the_fermi_level_percent": {"In 5p": 30, "Sb 5p": 22, "Ag 4d": 13, "In 5s": 3, "Sb 5s": 3, "the rest": 29}, "states_at_the_fermi_level_per_eV_per_atom_of_its_element": {"Ag 4d": 0.041, "In 5s": 0.065, "In 5p": 0.58, "Sb 5s": 0.048, "Sb 5p": 0.42}}, "structure": {"cell": {"a": 6.055, "c": 4.774}, "sites": [["Ag", "3j", 0.506, 0.494, 0], ["Ag", "3k", 0.8322, 0.1678, 0.5], ["In", "1a", 0, 0, 0], ["Sb", "1d", "1/3", "2/3", 0.5]], "relaxed_in": "r²SCAN", "starting_structure": "a calculated one from the Alexandria database"}, "ground_state": {"method": "r²SCAN", "program": "our DFT code", "energy_above_hull_meV_per_atom": 67, "magnetic_order": "none"}, "notes_on_the_results": {"notes": ["Within 1.5 eV of the Fermi level the density of states, per eV and atom and averaged over about 0.1 eV, is highest (0.34) at −0.80 eV. Within 1.5 eV of the Fermi level it is lowest (0.21) at +0.85 eV."]}, "run_times": {"this_property": ["Our DFT code, r²SCAN single point with density of states (8 atoms, 392 k-points, 2,366-point k-mesh for the density of states): 74 s on 4 vCPUs (AMD EPYC)."]}}